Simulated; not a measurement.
{"step": "PtF5* → PtF4* + F*", "face": "Pt(111)", "about": "Part of a network of reactions for the thermal atomic layer deposition of Pt on itself. The slab was cut from the crystal at rev-vdW-DF2's lattice (a = 3.954 Å), and is 6.8 Å thick, with its lowest 50% of atoms held. In rev-vdW-DF2's tests of this slab with Cl, CO and an adatom, a finer k-mesh than the energies' moved an energy of adsorption by up to 0.02 eV (1.5%), a wider cell (where the site was the same) by 0.03 eV (1.7%), and more held layers by 0.04 eV (2.7%), where the percentages are of those energies' mean size.", "method": "Plane-wave PAW DFT in our DFT code. rev-vdW-DF2 made the structures and vibrations, from starts that learned potentials proposed, and r²SCAN+rVV10, optB88-vdW and RPBE are single points on those structures. optB88-vdW is close kin to rev-vdW-DF2, so their agreement shows little, and RPBE has no dispersion, so it binds large fragments too weakly. A star marks what is adsorbed. Each fragment is alone in its cell on a clean face, where a film that grows is crowded and rough. Energies are electronic, with no zero-point energy unless they say so. The slab is Pt76, with its lowest 38 atoms held, in a cell of 1.29 nm² by 25 Å, with a dipole correction. Its k-mesh is 2×2 shifted for structures and 3×3 shifted for energies, which are extrapolated from a Gaussian smearing of 0.2 eV. Each energy had a search for lower electronic states. rev-vdW-DF2's also tested for a magnet, and the other methods have spin only where it found one. Wavenumbers are with the slab held still, so by the reduced mass the stretch of a bond to one of its atoms is too low, by up to about half where that atom is much the lighter. Reactants and products are each at their lowest found, and apart, from runs that aren't among those timed here. Atoms count as bonded within 1.22 times the sum of their covalent radii plus 0.1 Å, and hollows of different stacking aren't told apart.", "search": "The learned potential PET-MAD began 18 scans and 40 guesses with the bonds half made, and refined the lowest, which it also tried at 24 other places. Another learned potential climbed from 32 copies of the lowest tops. DFT tried 3 of the lowest paths, and a lower one may exist. Moves between sites and conformers are taken to be faster than the step. One calculator jumped between all these structures, which is the likely cause of any warning on its trajectory's energy.", "known_errors": ["Against 15 barriers of small molecules on Ru, Rh, Ir and NiAl, derived from measurements (three are those of functionals that match molecular beams, one of them RPBE), the mean absolute error was 0.41 eV (46% of the mean size) in rev-vdW-DF2, 0.50 (55%) in r²SCAN+rVV10, 0.35 (39%) in optB88-vdW and 0.16 (18%) in RPBE. On average rev-vdW-DF2 put the 7 from the gas 0.56 eV (77%) too low, the 5 splittings on the surface 0.29 eV (31%) too low and the 3 recombinations 0.28 eV (22%) too high. In rev-vdW-DF2, 29 differences between them of over 0.2 eV (0.87 on average) were 58% off, and 86% had the right sign. So rev-vdW-DF2 missed our pass mark (0.2 eV and 25%, with differences under 50% off and 85% right in sign). RPBE met it. Trends between faces are barely tested. No measured case had a halogen, a precursor or a large ligand, or was on Mo or a silicide.", "In all 26 whole reactions that were checked against tabulated enthalpies (of metal halides, carbonyls and RuO₄), all four methods put the way from the gaseous precursor to the film too far uphill, by a mean 1.6 to 1.9 eV a molecule (47% to 57% of the mean size). Their spread doesn't show this error, and how it's shared among the steps is unknown.", "A random 162 steps were searched again on PET-MAD alone, about three times as hard and from another seed. In rev-vdW-DF2 its top was over 0.1 eV lower (about 14% of a typical barrier) in 24, and that much higher in 11. Only 10 of the lower ones were converged saddles that lead to the products, and those were at most 0.5 eV lower.", "As a test of the program alone, VASP made r²SCAN+rVV10 single points on the same structures for 1099 steps of smaller fragments without spin. Its barriers differed from our DFT code's by a mean 0.004 eV (0.6% of their mean size), and by at most 0.03."], "outcome": "The top is a saddle that was converged on DFT's forces, with a negative curvature along its mode. DFT relaxations from its two sides gave the structures before and after it. Those could stop at 0.05 eV/Å, so either may be a shelf and no true minimum.", "top_above_the_reactants_eV": {"rev-vdW-DF2": 0.52, "r²SCAN+rVV10": 0.6, "optB88-vdW": 0.52, "RPBE": 0.59, "range": "0.08 eV, 14% of their mean size (0.08 eV without RPBE)"}, "reaction_energy_eV": {"rev-vdW-DF2": -0.47, "r²SCAN+rVV10": -0.53, "optB88-vdW": -0.47, "RPBE": -0.43, "range": "0.10 eV, 21% of their mean size (0.06 eV without RPBE)", "signs": "agree"}, "rates": {"about": "By transition-state theory, at kT/h over the highest in free energy of the top and the two sides, with no tunnelling, diffusion or count of equivalent paths. Where two fragments meet, a constant is per site, and is to be multiplied by both coverages. The adsorbate's atoms vibrate harmonically on a rigid slab, with imaginary modes and those under 50 cm⁻¹ raised to that, which understates the entropy of what is loosely bound.", "°C": [200, 300, 400], "forward": {"rev-vdW-DF2_zero_point_change_to_the_top_eV": -0.03, "rev-vdW-DF2_prefactor_over_the_top_at_300_°C_per_s": "6.9e+12", "log10_rate_constant_per_s": {"rev-vdW-DF2": [7.6, 8.5, 9.2], "r²SCAN+rVV10": [6.8, 7.9, 8.6], "optB88-vdW": [7.6, 8.6, 9.2], "RPBE": [6.8, 7.9, 8.7], "range": [0.8, 0.7, 0.6], "range_without_RPBE": [0.8, 0.7, 0.6]}}, "backward": {"rev-vdW-DF2_zero_point_change_to_the_top_eV": -0.02, "rev-vdW-DF2_prefactor_over_the_top_at_300_°C_per_s": "2.1e+12", "log10_rate_constant_per_s": {"rev-vdW-DF2": [2.0, 3.8, 5.1], "r²SCAN+rVV10": [0.5, 2.6, 4.1], "optB88-vdW": [2.0, 3.8, 5.1], "RPBE": [1.6, 3.5, 4.8], "range": [1.5, 1.2, 1.0], "range_without_RPBE": [1.5, 1.2, 1.0]}}}, "in_rev-vdW-DF2": {"apart": {"PtF5*": "Pt to 1 Pt; F to 1 Pt (×2)", "PtF4*": "Pt to 1 Pt; F to 1 Pt (×2)", "F*": "F to 1 Pt"}, "along_the_path": {"before": {"eV_against_the_top_on_the_structures_mesh": -0.52, "parting_Pt1–F4_Å": 1.93, "bonded": "Pt to 1 Pt; F to 1 Pt (×2)"}, "top": {"eV_against_the_top_on_the_structures_mesh": 0.0, "parting_Pt1–F4_Å": 2.41, "bonded": "Pt to 1 Pt; F to 1 Pt (×3)"}, "after": {"eV_against_the_top_on_the_structures_mesh": -0.76, "parting_Pt1–F4_Å": 3.72, "bonded": "Pt to 1 Pt; F to 1 Pt (×3)"}}, "at_the_top": {"bonds_to_the_slab_Å": {"Pt1–Pt(s)": [2.54], "F3–Pt(s)": [2.27], "F4–Pt(s)": [2.04], "F6–Pt(s)": [2.37]}, "own_bonds_Å": {"Pt1–F2": 1.95, "Pt1–F3": 1.99, "Pt1–F5": 1.94, "Pt1–F6": 2.0}, "bader_charge_e": -1.16, "bader_charges_e": {"Pt1": 1.47, "F2": -0.54, "F3": -0.52, "F4": -0.53, "F5": -0.48, "F6": -0.56}, "work_function_eV": {"clean": 5.95, "with_it": 7.07}, "d_band_centre_of_the_bonded_atoms_when_clean_eV": -2.18, "largest_move_of_a_slab_atom_Å": 0.11, "wavenumbers_cm-1": "159i 36 49 65 107 120 138 161 172 189 219 243 252 402 425 460 530 543", "structure_Å": "Pt1 0.00 0.00 2.44; F2 -1.45 1.29 2.54; F3 1.37 1.42 2.13; F4 -1.86 -1.47 1.99; F5 -0.52 -0.83 4.11; F6 1.55 -1.26 2.25; Pt(s) -0.16 0.04 -0.10; Pt(s) 2.10 1.69 0.00; Pt(s) -2.41 -1.69 0.04; Pt(s) 2.42 -1.14 0.04"}}, "run_times": ["a search for a fragment's poses with the learned potential PET-MAD (82 atoms): 833 s on 16 vCPUs (Intel Xeon).", "a search for a step's saddles with the learned potential PET-MAD (82 atoms): 714 s on 16 vCPUs (Intel Xeon).", "rev-vdW-DF2 search for a saddle and its ends in our DFT code, with the learned potential PET-MAD choosing the steps, 2 runs (82 atoms): 842 to 1,841 s each on 16 vCPUs (AMD EPYC).", "rev-vdW-DF2 relaxation of a slab in our DFT code (76 atoms): 85 s on 16 vCPUs (Intel Xeon).", "rev-vdW-DF2 single point on a slab in our DFT code, with a search for lower electronic states, 3 runs (76 to 82 atoms): 26 to 482 s each on 16 vCPUs (AMD EPYC).", "r²SCAN+rVV10 single point on a slab in our DFT code, with a search for lower electronic states, 2 runs (76 to 82 atoms): 201 to 615 s each on 16 vCPUs (AMD EPYC, Intel Xeon).", "optB88-vdW single point on a slab in our DFT code, with a search for lower electronic states, 2 runs (76 to 82 atoms): 102 to 106 s each on 16 vCPUs (AMD EPYC).", "RPBE single point on a slab in our DFT code, with a search for lower electronic states, 2 runs (76 to 82 atoms): 83 to 88 s each on 16 vCPUs (AMD EPYC, Intel Xeon).", "searches for saddles and their ends with a learned potential, and not DFT (82 atoms): 19 s on one shared H100.", "rev-vdW-DF2 force constants of an adsorbate by finite differences in our DFT code (82 atoms): 2,688 s on 16 vCPUs (Intel Xeon)."]}